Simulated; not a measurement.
{"formula": "SrLa2SnO6", "space_group": "R-3", "property": "relaxed structure and formation energy", "method": {"name": "r²SCAN", "program": "dft", "known_error": "On oxides and halides in our tests, it missed measured formation enthalpies by 0.07 eV per atom and volumes by 1% on average. Its competing phases and elements may have used any of our builds. Put on one zero, their energies agreed within 0.13 meV per atom in nine of ten, but about one magnetic run in fifty ended in another state."}, "notes": ["A learned potential took the relaxation's first steps, and DFT finished it. No distortion of lower symmetry was looked for, except any that an order of spins or orbitals brings, so the crystal may be unstable against one.", "The values with spin–orbit coupling rest on a further run, with no atom moved. All the others leave it out.", "The hull is built from a list of measured and predicted phases of these elements, in the same method. Most of those were relaxed by a learned potential and then loosely by DFT, which in a few left the potential's cell as it was.", "Our list of phases has no other structure of this formula, so none was compared.", "The gap in r²SCAN is typically 20 to 30% too narrow, by our tests."], "structure": {"cell": {"a": 6.122, "c": 14.45}, "sites": [["Sr", "3a", 0, 0, 0], ["La", "6c", 0, 0, 0.2721], ["Sn", "3b", 0, 0, 0.5], ["O", "18f", 0.022, 0.2819, 0.5863]], "relaxed_in": "r²SCAN", "before_relaxation": {"source": "a calculated one from the Alexandria database", "space_group": "R-3", "cell": {"a": 6.173, "c": 14.701}, "sites": [["Sr", "3a", 0, 0, 0], ["La", "6c", 0, 0, 0.2759], ["Sn", "3b", 0, 0, 0.5], ["O", "18f", 0.0174, 0.2803, 0.5872]]}}, "values": {"formation_energy_eV_per_atom": -3.011, "energy_above_hull_meV_per_atom": 71, "cohesive_energy_eV_per_atom": 6.01, "band_gap_eV": 4.41, "gap_is_direct": false, "least_direct_gap_eV": 4.91, "density_g_per_cm3": 6.16, "volume_Å3_per_atom": 15.64, "magnetic_order": "none", "formation_energy_with_spin_orbit_eV_per_atom": -3.009, "band_gap_with_spin_orbit_eV": 4.41, "least_direct_gap_with_spin_orbit_eV": 4.91, "dimensions_of_bonding": 3, "is_polar": false, "nearest_neighbours_Å": {"Sn–O": 2.08, "La–O": 2.37, "Sr–O": 2.46}, "neighbours": {"Sr": "6 O at 2.46 Å [SrO₆ octahedron, angles 81 to 99°]", "La": "6 O (3 at 2.37 and 3 at 2.64 Å) [3 more O at 3.52 Å]", "Sn": "6 O at 2.08 Å [SnO₆ octahedron]", "O": "1 Sn at 2.08 Å, 2 La at 2.37 and 2.64 Å and 1 Sr at 2.46 Å"}, "shortest_distances_of_other_pairs_Å": {"La–Sn": 3.29, "Sr–La": 3.64, "La–La": 3.95}, "lowest_mixture_of_other_formulas": [{"formula": "La2O3", "space_group": "P-3m1", "share_of_atoms": 0.5, "formation_energy_eV_per_atom": -3.683, "structure_is_from": "the Materials Project"}, {"formula": "SrSnO3", "space_group": "Pnma", "share_of_atoms": 0.5, "formation_energy_eV_per_atom": -2.482, "structure_is_from": "the Materials Project"}], "energy_above_that_mixture_meV_per_atom": 71}, "notes_on_the_results": {"notes": ["Through its 6 O, Sr shares edges with 6 La, and corners with 6 Sn. Through its 6 O, La shares a face with 1 Sn, edges with 3 Sr and 3 La, and corners with 3 Sn. Through its 6 O, Sn shares faces with 2 La, and corners with 6 Sr and 6 La.", "The formation energy is relative to fcc Sr (ferromagnetic in r²SCAN, unlike the real metal; the moments lower that metal by about 8 meV per Sr atom), double hcp La, grey Sn and O₂ molecules.", "No moments survive from a start with parallel spins.", "The band gap is indirect, from the zone-boundary point k = (0.5, 0, 0.5) to Γ. The least direct gap lies at Γ. Here k is in the reciprocal axes of the conventional cell."]}, "run_times": {"relaxation_and_ground_state": ["The learned potential PET-MAD, first guess at the structure, which DFT may not use (10 atoms): 12 s on 4 vCPUs (AMD EPYC).", "r²SCAN single point, 3 runs (10 atoms): from 7 s (50 k-points) to 15 s (7×7×7 k-mesh) on 4 vCPUs (AMD EPYC), summing to 32 s.", "r²SCAN relaxation (10 atoms, 4×4×4 k-mesh, 6 steps): 11 s on 4 vCPUs (AMD EPYC).", "r²SCAN single point with band energies, 3 runs (10 atoms, 4×4×4 k-mesh): from 8 s (bands at 15 k-points) to 17 s (bands at 81 k-points) on 4 vCPUs (AMD EPYC), summing to 34 s.", "r²SCAN+SOC single point with band energies (10 atoms, 50 k-points, bands at 9 k-points): 15 s on 4 vCPUs (AMD EPYC).", "Together these used 6.9 vCPU-minutes."]}}